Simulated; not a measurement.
{"title": "GaCl₃(g) → GaCl₂* + Cl*, at two bonded surface atoms (bare In and bare N) on InN(10-10)", "sort": "dissociative adsorption", "process": "epitaxy on InN from the vapour, or its doping, pretreatment or contamination", "equation": "GaCl₃(g) → GaCl₂* + Cl*", "surface": "InN(10-10): the unreconstructed m-plane. It is clean. The site is two bonded surface atoms (In and N), which are bare. In the equation, * marks a group on the surface.", "molecules": ["gallium trichloride"], "series": [{"series": "dissociative adsorption, as the crystal changes (reaction: GaCl₃(g) → GaCl₂* + Cl*; face: (10-10); cover of the other sites: none; site: two bonded surface atoms)", "what_changes": "the crystal", "here": "InN, at two bonded surface atoms (bare In and bare N)"}, {"series": "dissociative adsorption, as the reaction changes (crystal: InN; face: (10-10); cover of the other sites: none; at two bonded surface atoms (bare In and bare N))", "what_changes": "the reaction", "here": "GaCl₃(g) → GaCl₂* + Cl*"}, {"series": "dissociative adsorption, as the face changes (reaction: GaCl₃(g) → GaCl₂* + Cl*; crystal: InN; cover of the other sites: none)", "what_changes": "the face", "here": "(10-10), at two bonded surface atoms (bare In and bare N)"}, {"series": "dissociative adsorption, as the site changes (reaction: GaCl₃(g) → GaCl₂* + Cl*; crystal: InN; face: (10-10); cover of the other sites: none)", "what_changes": "the site", "here": "at two bonded surface atoms (bare In and bare N)"}], "method": {"slab": "The slab has 6 atomic layers, and was built at the bulk's r²SCAN+rVV10 lattice constants. Its lowest two layers are held, as is the underside's ending of H. The top's reconstruction and cover were chosen, and weren't tested against others. For this record DFT relaxed all but the 48 held atoms of the slab's 112 (In₄₈N₄₈H₁₆), in a periodic cell of 14.15 by 11.41 Å at 90° (1.61 nm²) that is 25 Å high.", "dft": "Plane-wave PAW DFT in our DFT code, with a cutoff of 510 eV (around which the plane waves fade out), a 2×2 mesh of k-points shifted from Γ by 0.5 and 0.5 of a step, Gaussian smearing of 0.02 eV and a dipole correction. Each gas is one molecule in a box, at the same cutoff. Structures were converged on r²SCAN+rVV10's own forces, to 0.03 eV/Å unless a doubt says otherwise, by our optimiser, in which a learned potential only chooses the next point. Each energy is then a single point with a search for lower electronic states, magnetic ones included. The values in HSE06-D3(BJ), rev-vdW-DF2 and RPBE are such single points on r²SCAN+rVV10's structures, and not those methods' own minima or saddles. RPBE has no dispersion term, so can put a state that dispersion binds, as it does a large adsorbed molecule, far too high.", "search": "Paths were searched with the potential PET-MAD (PET-MAD-S 1.6, learned from r²SCAN without spin), with D3(BJ) added. From 2 choices of reacting atoms it relaxed 116 poses with the bonds half made, tried to climb from 20 of them to saddles, and drove the bonds from 26 other starts, and found 23 paths, repeats included. The choices were of these sorts: GaCl₂ goes to the In atom and Cl to the N atom; GaCl₂ goes to the N atom and Cl to the In atom. 3 of the lowest paths were then tried in DFT. The record gives one that runs downhill from the gas if there is one, and otherwise the lowest, preferring those without side reactions. A lower path, or another reaction altogether, may exist. Any barrier between the gas and the path's start wasn't searched for in DFT.", "zero_point_terms": "They are harmonic, from the vibrations of 10 atoms at and around the reacting bonds, with all the others held. Each is for r²SCAN+rVV10's own states, and needn't suit a method whose value is between others.", "warnings": "The optimiser's points go through the program's interface for dynamics, which can warn of a trajectory's energy whenever the search jumps to an unrelated structure. A real change of electronic state at a given structure shows against its single point, and is then listed as a doubt."}, "known_errors": ["This sort of step missed our check against measurements. Against 3 measured activation energies of hydrides' and HCl's sticking on Si(001) and Ge(001), with zero-point terms added and the lowest of our mechanisms for each, r²SCAN+rVV10 was off by 0.33 eV on average (98% of their mean size), and too low in each. On the same structures the error was 0.26 eV (77%) in HSE06-D3(BJ), 0.21 eV (62%) in rev-vdW-DF2, 0.19 eV (57%) in RPBE. An apparent activation energy of sticking is only a rough measure of the saddle's energy from the gas.", "In 94 random steps of this kind, a second search with two to four times the tries found a path more than 0.1 eV lower, or one with no barrier, in 6, where barriers averaged 1.0 eV. Six slower ones hadn't ended, and neither search can find a mechanism that wasn't among its routes.", "On our structures, mostly of non-metals, VASP's single points repeated 133 of r²SCAN+rVV10's barriers to 0.008 eV on average (1% of their mean size), and 159 reaction energies to 0.012 eV (1%). A finer k-mesh moved such values by under 0.01 eV on average (under 1%), and by 0.17 eV at most.", "Energies are electronic ones, extrapolated to no smearing, with no zero-point, thermal or entropy terms and no spin–orbit coupling. They hold for this slab and coverage, and the slab's size wasn't varied for this case."], "reacting_bonds": {"site_and_mechanism": "GaCl₂ goes to the N atom and Cl to the In atom", "bonds_to_form": ["Ga113–N6", "Cl114–In2"], "bonds_to_break": ["Ga113–Cl114"]}, "outcome": "No saddle was found, and the barrier is unknown. The atoms were dragged into the product's bonding, and fell out of it when they were let go.", "values": [{"quantity": "barrier", "definition": "No saddle was found, in r²SCAN+rVV10. The other methods didn't test that.", "eV": null}, {"quantity": "adsorption energy", "definition": "The energy of the path's start less that of the reactants apart. It's negative where the gas binds, before it reacts. Only places near the reacting sites were searched.", "eV": {"r²SCAN+rVV10": -3.61, "HSE06-D3(BJ)": -3.8, "rev-vdW-DF2": -3.13, "RPBE": -2.13}, "agreement": "The slab's 3 methods with dispersion agree on the sign, and span 0.67 eV, or 19% of r²SCAN+rVV10's value. RPBE, without dispersion, has the same sign as r²SCAN+rVV10.", "zero_point_term_to_add_eV": {"r²SCAN+rVV10": 0.04}}, {"quantity": "reaction energy to the lowest product found", "definition": "The same equation's energy, to the lowest product of a separate search over sites and conformers, which was built by rule and relaxed by DFT. No path to that product was calculated. This case's series take this value. Its route or site, before it relaxed: GaCl₂ goes to the N atom and Cl to the In atom. In it In2 is bonded to N22, N23, N6 and Cl114; N6 is bonded to Ga113, In2, In27 and In26; Ga113 is bonded to N6, N7, Cl115 and Cl116; Cl114 is bonded to In2 and In1. It's also held by In3–Cl116.", "eV": {"r²SCAN+rVV10": -3.92, "HSE06-D3(BJ)": -3.99, "rev-vdW-DF2": -3.39, "RPBE": -2.35}, "agreement": "The slab's 3 methods with dispersion agree on the sign, and span 0.60 eV, or 15% of r²SCAN+rVV10's value. RPBE, without dispersion, has the same sign as r²SCAN+rVV10."}], "states": {"about": "All of these are r²SCAN+rVV10's, unless a key names another method. An atom's number is its place in the cell, and a bonded neighbour is any atom within about 1.3 times the sum of the covalent radii, which at a saddle can be a mere contact. Energies count from the surface before the step, with any arriving gas far away. A slab's gap and edges are those of the whole thin slab at its k-points, surface states and underside included, so they aren't the material's own. Those points omit Γ, so they can overstate even the slab's gap, and serve only to compare states. Where a molecule has no bound empty level, its LUMO is a state of its box. The dipole is the whole cell's, and is positive where its positive end is on top.", "in_order": [{"state": "the surface before the step", "is": "a minimum", "bonded_neighbours_Å": {"In2": "N6 2.04, N23 2.12, N22 2.12", "N6": "In2 2.04, In27 2.10, In26 2.11"}, "bader_charges_e": {"In2": 1.42, "N6": -1.45}, "gap_eV": {"r²SCAN+rVV10": 1.18, "HSE06-D3(BJ)": 1.8}, "band_edges_from_the_vacuum_eV": {"r²SCAN+rVV10": {"highest_filled": -5.43, "lowest_empty": -4.24}, "HSE06-D3(BJ)": {"highest_filled": -5.75, "lowest_empty": -3.95}}, "dipole_e_Å": 0.51}, {"state": "the arriving gas", "is": "a molecule of GaCl₃", "lengths_Å": {"Ga113–Cl114": 2.1}, "bonded_neighbours_Å": {"Ga113": "Cl114 2.10, Cl115 2.10, Cl116 2.10", "Cl114": "Ga113 2.10"}, "bader_charges_e": {"Ga113": 1.61, "Cl114": -0.54}, "homo_lumo_gap_eV": {"r²SCAN+rVV10": 5.66, "HSE06-D3(BJ)": 6.6}}, {"state": "the path's start", "is": "a minimum", "energy_eV": -3.61, "lengths_Å": {"Ga113–N6": 1.87, "Cl114–In2": 2.65, "Ga113–Cl114": 2.34}, "bonded_neighbours_Å": {"In2": "N22 2.10, N23 2.11, N6 2.15, Cl114 2.65", "N6": "Ga113 1.87, In2 2.15, In27 2.16, In26 2.18", "Ga113": "N6 1.87, Cl116 2.14, Cl115 2.28, Cl114 2.34", "Cl114": "Ga113 2.34, In2 2.65"}, "bader_charges_e": {"In2": 1.57, "N6": -1.57, "Ga113": 1.63, "Cl114": -0.62, "sum over the atoms from the gas": -0.2}, "gap_eV": {"r²SCAN+rVV10": 1.15, "HSE06-D3(BJ)": 1.78}, "dipole_e_Å": 0.1, "other_bonds_since_the_reactants": "In10–Cl115 formed"}, {"state": "the path's end", "is": "no minimum, but the point to which the atoms were dragged", "energy_eV": -3.43, "lengths_Å": {"Ga113–N6": 1.84, "Cl114–In2": 2.48, "Ga113–Cl114": 2.83}, "other_bonds_since_the_reactants": "In10–Cl115 formed"}]}, "structures": {"about": "Positions in Å of the reacting groups and the atoms that hold them, with the vacuum along +z. The slab is periodic in its plane, so two bonded atoms may be printed a cell apart. The minima and saddles are r²SCAN+rVV10's.", "the path's start": "In2 5.27 2.85 14.69; N6 5.36 5.00 14.75; In10 5.26 8.67 14.72; N22 3.53 2.11 13.77; N23 7.05 2.12 13.82; In26 3.51 5.70 13.81; In27 7.15 5.70 13.78; Ga113 5.43 5.32 16.58; Cl114 4.49 3.26 17.19; Cl115 4.43 7.34 16.96; Cl116 7.19 5.43 17.79"}, "run_times": ["relaxations with the learned potential PET-MAD and D3(BJ) (112 atoms): 45 s on 8 vCPUs (AMD EPYC).", "search for the step's paths with the learned potential PET-MAD and D3(BJ) (116 atoms): 5,067 s on 16 vCPUs (AMD EPYC).", "r²SCAN+rVV10 relaxation in our DFT code, with the learned potential PET-MAD choosing the steps, 6 runs (112 to 116 atoms): 50 to 353 s each on 16 vCPUs (AMD EPYC, Intel Xeon).", "r²SCAN+rVV10 single point in our DFT code, with a search for lower electronic states, 8 runs (112 to 116 atoms): 121 to 688 s each on 16 vCPUs (AMD EPYC, AMD EPYC 9755, Intel Xeon).", "r²SCAN+rVV10 relaxation of a molecule in our DFT code, with the learned potential PET-MAD choosing the steps (4 atoms): 15 s on 8 vCPUs (AMD EPYC).", "r²SCAN+rVV10 single point of a molecule in our DFT code, with a search for lower electronic states (4 atoms): 17 s on 8 vCPUs (AMD EPYC).", "r²SCAN+rVV10 search for saddles and their ends in our DFT code, with the learned potential PET-MAD choosing the steps (116 atoms): 3,250 s on 16 vCPUs (Intel Xeon).", "search for the lowest product with the learned potential PET-MAD and D3(BJ) (116 atoms): 316 s on 16 vCPUs (AMD EPYC).", "rev-vdW-DF2 single point in our DFT code, with a search for lower electronic states, 3 runs (112 to 116 atoms): 107 to 160 s each on 16 vCPUs (AMD EPYC).", "RPBE single point in our DFT code, with a search for lower electronic states, 3 runs (112 to 116 atoms): 62 to 213 s each on 16 vCPUs (AMD EPYC, AMD EPYC 9755).", "HSE06-D3(BJ) single point in our DFT code, with a search for lower electronic states, 2 runs (116 atoms): 29 to 32 s each on one H100.", "rev-vdW-DF2 single point of a molecule in our DFT code, with a search for lower electronic states (4 atoms): 13 s on 8 vCPUs (AMD EPYC).", "RPBE single point of a molecule in our DFT code, with a search for lower electronic states (4 atoms): 8 s on 8 vCPUs (AMD EPYC).", "HSE06-D3(BJ) single point of a molecule in our DFT code, with a search for lower electronic states (4 atoms): 15 s on 8 vCPUs (AMD EPYC).", "HSE06-D3(BJ) single point in our DFT code, with a search for lower electronic states (112 atoms): 29 s on one H200.", "r²SCAN+rVV10 force constants by finite differences in our DFT code (4 atoms): 50 s on 8 vCPUs (AMD EPYC).", "r²SCAN+rVV10 force constants by finite differences in our DFT code, 2 runs (112 to 116 atoms): 475 to 2,008 s each on 16 vCPUs (AMD EPYC, Intel Xeon)."]}